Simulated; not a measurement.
{"formula": "Ba2CuTaS6", "space_group": "P-3m1", "property": "relaxed structure and formation energy", "method": {"name": "r²SCAN", "program": "our DFT code", "known_error": "On compounds other than oxides and halides in our tests, it missed measured formation enthalpies by 0.06 eV per atom and volumes by 1.6% on average. Its competing phases and elements may have used any of our builds. Put on one zero, their energies agreed within 0.13 meV per atom in nine of ten, but about one magnetic run in fifty ended in another state."}, "notes": ["A learned potential took the relaxation's first steps, and DFT finished it. No distortion of lower symmetry was looked for, except any that an order of spins or orbitals brings, so the crystal may be unstable against one.", "The values with spin–orbit coupling rest on a further run, with no atom moved and the spins started along c. All the others leave it out.", "The hull is built from a list of measured and predicted phases of these elements, in the same method. Most of those were relaxed by a learned potential and then loosely by DFT, which in a few left the potential's cell as it was.", "In our tests the cohesive energies of 22 transition metals missed by 0.4 eV per atom on average, and a compound carries its elements' errors in proportion.", "The states at the Fermi level are averaged over about 0.1 eV.", "The formation energy is relative to bcc Ba, fcc Cu, bcc Ta and orthorhombic S₈.", "Our list of phases has no other structure of this formula, so none was compared."], "caution": "Some of these results are doubtful; see the notes after them.", "values": {"formation_energy_eV_per_atom": -1.405, "energy_above_hull_meV_per_atom": 85, "cohesive_energy_eV_per_atom": 4.77, "band_gap_eV": 0.0, "states_at_fermi_level_per_eV_per_atom": 0.29, "unenhanced_sommerfeld_coefficient_mJ_per_K2_per_mol_of_atoms": 0.68, "density_g_per_cm3": 5.19, "volume_Å3_per_atom": 22.74, "magnetic_order": "antiferromagnetic", "kind_of_order_is_decided_in_this_method": true, "net_moment_μB_per_formula_unit": 0.0, "formation_energy_with_spin_orbit_eV_per_atom": -1.404, "band_gap_with_spin_orbit_eV": 0.0, "states_at_fermi_level_with_spin_orbit_per_eV_per_atom": 0.29, "dimensions_of_bonding": 3, "is_polar": false, "nearest_neighbours_Å": {"Cu–S": 2.42, "Ta–S": 2.44, "Ba–S": 3.37}, "neighbours": {"Ba": "12 S (9 at 3.37 and 3 at 3.61 Å) [BaS₁₂ anticuboctahedron]", "Cu": "6 S at 2.42 Å and 2 Ta at 2.90 Å [CuS₆ octahedron]", "Ta": "6 S at 2.44 Å and 2 Cu at 2.90 Å [TaS₆ octahedron]", "S": "1 Cu at 2.42 Å, 1 Ta at 2.44 Å (Cu–S–Ta 73°) and 4 Ba (3 at 3.37 and 1 at 3.61 Å)"}, "lowest_mixture_of_other_formulas": [{"formula": "Ba3Ta2S8", "space_group": "P2/m", "share_of_atoms": 0.65, "formation_energy_eV_per_atom": -1.817, "structure_is_from": "the Materials Project"}, {"formula": "CuS", "space_group": "R-3m", "share_of_atoms": 0.2, "formation_energy_eV_per_atom": -0.293, "structure_is_from": "our own calculations"}, {"formula": "BaS2", "space_group": "C2/c", "share_of_atoms": 0.15, "formation_energy_eV_per_atom": -1.672, "structure_is_from": "the Materials Project"}], "energy_above_that_mixture_meV_per_atom": 85}, "structure": {"cell": {"a": 6.728, "c": 5.801}, "sites": [["Ba", "2d", "1/3", "2/3", 0.2291], ["Cu", "1a", 0, 0, 0], ["Ta", "1b", 0, 0, 0.5], ["S", "6i", 0.1673, 0.8327, 0.7537]], "relaxed_in": "r²SCAN", "before_relaxation": {"source": "a calculated one from the Alexandria database", "space_group": "P-3m1", "cell": {"a": 6.758, "c": 5.824}, "sites": [["Ba", "2d", "1/3", "2/3", 0.2286], ["Cu", "1a", 0, 0, 0], ["Ta", "1b", 0, 0, 0.5], ["S", "6i", 0.1678, 0.8322, 0.7537]]}}, "repeats": [{"of": "relaxation and ground state", "report": ["VASP calculated Ba₂CuTaS₆ again in r²SCAN, from our DFT code's structure and magnetic order, with VASP's own PAW files and energies of the elements. Our DFT code's values are in brackets.", "Nothing was relaxed, since that structure is held short of its minimum, so the cell and positions haven't been checked.", "Formation energy: −1.408 eV per atom (−1.405).", "Gap: 0.00 eV (0.00).", "Largest site moment: 0.32 μB (0.31).", "The repeat ended in the magnetic order that it was started in.", "The repeat started only from the ground state's magnetic order, so it doesn't test which order is lowest."]}], "notes_on_the_results": {"notes": ["Through its 12 S, Ba shares faces with 8 Ba, 3 Cu and 3 Ta, and corners with 6 Ba, 3 Cu and 3 Ta. Through its 6 S, Cu shares faces with 6 Ba and 2 Ta, and corners with 6 Ba. Through its 6 S, Ta shares faces with 6 Ba and 2 Cu, and corners with 6 Ba.", "The CuS in the mixture lies 8 meV per atom below a measured form, which is in space group P6_3/mmc (COD 9009723).", "Only some starts reach its moments, and DFT often gives such a metal moments that the real one lacks, so this one's may not be real.", "Relaxing the crystal in its magnetic order failed or led to another order, so its structure is not its own minimum.", "It has no gap, as the valence and conduction bands overlap, by at least 0.43 eV.", "With spin–orbit coupling it has no gap, as the valence and conduction bands overlap by at least 0.38 eV. Without it there is none, as they overlap by at least 0.43 eV. The two overlaps come from different k-points, so a change in them needn't all be the coupling's."]}, "run_times": {"relaxation_and_ground_state": ["The learned potential PET-MAD, first guess at the structure, which DFT may not use (10 atoms): 12 s on 4 vCPUs (AMD EPYC).", "Our DFT code, r²SCAN single point, 8 runs (10 atoms): from 8 s (162 k-points, light settings) to 23 s (48 k-points, spin-polarised) on 4 vCPUs (AMD EPYC), summing to 1.8 min.", "Our DFT code, r²SCAN single point, 3 runs (20 atoms, spin-polarised, light settings): from 13 s (81 k-points) to 21 s (90 k-points) on 16 vCPUs (AMD EPYC), summing to 53 s.", "Our DFT code, r²SCAN relaxation, 3 runs: from 10 s (10 atoms, 180 k-points, 6 steps) to 81 s (20 atoms, 100 k-points, spin-polarised, 10 steps) on 16 vCPUs (AMD EPYC), summing to 2.5 min.", "Our DFT code, r²SCAN relaxation, 2 runs (20 atoms, 100 k-points, spin-polarised): 12 min (14 steps) and 19 min (16 steps) on 32 vCPUs (AMD EPYC).", "Our DFT code, r²SCAN single point, 2 runs: 40 s (10 atoms, 486 k-points) and 3.3 min (20 atoms, 180 k-points, spin-polarised) on 16 vCPUs (AMD EPYC).", "Our DFT code, r²SCAN single point with band energies, 2 runs (20 atoms, 180 k-points, spin-polarised): 57 s (bands at 24 k-points) and 88 s (bands at 158 k-points) on 16 vCPUs (AMD EPYC).", "Our DFT code, r²SCAN single point with density of states (20 atoms, 60 k-points, 480-point k-mesh for the density of states, spin-polarised): 36 s on 16 vCPUs (AMD EPYC).", "Our DFT code, r²SCAN+SOC single point with density of states (20 atoms, 60 k-points, 480-point k-mesh for the density of states): 2.5 min on 16 vCPUs (AMD EPYC).", "Our DFT code, r²SCAN+SOC single point with band energies (20 atoms, 60 k-points, bands at 12 k-points): 82 s on 16 vCPUs (AMD EPYC).", "Together these used 20 vCPU-hours."]}}